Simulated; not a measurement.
{"formula": "NaDy(SO4)2·H2O", "space_group": "P3_121", "property": "electric field gradients and quadrupole couplings", "method": {"name": "r²SCAN", "program": "our DFT code", "known_error": "In our tests on 74 crystals, 83 quadrupole couplings of various elements lay typically 10% from the measured ones, and within 25% four times in five, though small ones can be far off."}, "notes": ["The gradients are for atoms at rest. Vzz is the tensor's principal value of largest size. A coupling is the size of eQVzz/h, for the isotope's tabulated quadrupole moment Q (Stone, IAEA, INDC(NDS)-0833, 2021). A site's number counts its element's sites in the structure's order.", "Our tests had no ²H. Where water or a CH₃, NH₃ or NH₄ group turns, a measured coupling is an average, and can be far smaller.", "Any hyperfine field from the 4f moments of Dy is left out.", "The remaining notes are on the crystal's structure and ground state.", "Dy is calculated as trivalent, with its 4f electrons held in the core, so their moment and levels are left out. Its PAW file is pslibrary's, regenerated with an added f projector that was set by agreement with VASP.", "The gap in r²SCAN is usually too narrow, but the 4f levels that are left out, above all Pr's and Tb's, can really lie inside a wide gap, and make the real one narrower still."], "caution": "Some of these results are doubtful; see the notes after them.", "structure": {"cell": {"a": 6.827, "c": 12.661}, "sites": [["Na", "3a", 0.4739, 0, "1/3"], ["Dy", "3b", 0.4374, 0, "5/6"], ["H", "6c", 0.0406, 0.9503, 0.5442], ["S", "6c", 0.0142, 0.4572, 0.4069], ["O", "3b", 0.089, 0, "5/6"], ["O", "6c", 0.1254, 0.3839, -0.0043], ["O", "6c", 0.1331, 0.6496, 0.3332], ["O", "6c", 0.1284, 0.6214, 0.8508], ["O", "6c", 0.1736, 0.4148, 0.4677]], "relaxed_in": "r²SCAN", "starting_structure": "a calculated one from the Materials Project"}, "values": {"sites": {"Na": {"Vzz_1e21_V_per_m2": -1.04, "asymmetry": 0.72, "Vzz_axis": "at 31° to its shortest bond (to O)", "isotope": "23Na", "quadrupole_coupling_size_MHz": 2.62, "highest_NQR_line_MHz": 1.42}, "Dy": {"Vzz_1e21_V_per_m2": null}, "H": {"Vzz_1e21_V_per_m2": 4.19, "asymmetry": 0.12, "isotope": "2H", "quadrupole_coupling_size_MHz": 0.29, "highest_NQR_line_MHz": 0.226}, "S": {"Vzz_1e21_V_per_m2": -0.43, "asymmetry": 0.8, "isotope": "33S", "quadrupole_coupling_size_MHz": 0.724, "highest_NQR_line_MHz": 0.399}, "O1": {"Vzz_1e21_V_per_m2": -16.4, "asymmetry": 0.67, "isotope": "17O", "quadrupole_coupling_size_MHz": 10.1, "highest_NQR_line_MHz": 2.83}, "O2": {"Vzz_1e21_V_per_m2": 12.8, "asymmetry": 0.18, "isotope": "17O", "quadrupole_coupling_size_MHz": 7.94, "highest_NQR_line_MHz": 2.37}, "O3": {"Vzz_1e21_V_per_m2": 12.9, "asymmetry": 0.19, "isotope": "17O", "quadrupole_coupling_size_MHz": 7.98, "highest_NQR_line_MHz": 2.38}, "O4": {"Vzz_1e21_V_per_m2": 13.6, "asymmetry": 0.06, "isotope": "17O", "quadrupole_coupling_size_MHz": 8.43, "highest_NQR_line_MHz": 2.53}, "O5": {"Vzz_1e21_V_per_m2": 13.6, "asymmetry": 0.17, "isotope": "17O", "quadrupole_coupling_size_MHz": 8.43, "highest_NQR_line_MHz": 2.52}}}, "ground_state": {"method": "r²SCAN", "program": "our DFT code", "energy_above_hull_meV_per_atom": 0, "magnetic_order_without_4f_moments": "none"}, "notes_on_the_results": {"notes": ["In 10²¹ V/m², Vzz comes out as +5.23 (asymmetry 0.92) at Dy. That isn't given as a value, since the 4f electrons are frozen as a round shell, which leaves out their own gradient.", "Where the asymmetry is near 1, Vzz's sign and axis say little."]}, "run_times": {"this_property": ["Our DFT code, r²SCAN single point with electric field gradients (45 atoms, 108 k-points): 26 s on 16 vCPUs (AMD EPYC)."]}}